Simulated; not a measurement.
{"formula": "SrAuSbSe3", "space_group": "P2_1/m", "property": "orbital make-up of the electronic states", "method": {"name": "r²SCAN+rVV10, with Löwdin's projections of the states", "program": "our DFT code", "known_error": "In our tests on 61 crystals, our DFT code and VASP agreed within 0.05 eV on a centre and 1 point on a share nine times in ten, but another choice of orbitals often changes a share by 10 to 60% of itself, and typically moves a centre by 0.1 eV, or by 0.3 for an early metal's d and 0.7 for a metal's p."}, "notes": ["Our DFT code projects the states on free atoms' orbitals, made orthogonal by Löwdin's method, and our own script averages over energy, so counts and shares are approximate.", "A shell's centre is the mean energy of the middle 80% of its filled states, over all its element's atoms, and its marks are the means around their 10% and 90% points. Its count includes its share of the bonds, so a formally empty shell has one too.", "Energies are from the Fermi level, and states are counted down to −12 eV, or −17 for Sb 5s, Sb 5p and Se 4p. A shell may have gaps between its marks, so its centre is a mean and needn't be a level. Weight in a distant band can pull a mark far out, and the centre too.", "Densities of states are of both spins, and are converged to about 5%, except beside narrow peaks and in dips. Those at the Fermi level are averaged over about 0.1 eV, so beside a steep edge they take in its tail.", "The rest of the states lies in shells that aren't named, such as most elements' outer s, or in no orbital, as between the atoms. Most metals' empty p shells aren't projected on, so their neighbours' counts and shares take in part of that weight.", "The empty d shell of Sr is projected on for the shares, and not for the counts.", "The d shell of Sr is wide enough to take in part of the neighbours' states, so its weight at the Fermi level can be too high.", "These states are calculated without spin–orbit coupling, which would split Au 5d, Sb 5p and Se 4p."], "caution": "The crystal's structure or ground state is in some doubt; see the notes after the results.", "values": {"filled_shells": {"Au 5d": {"electrons_per_atom": 9.6, "centre_eV": -4.49, "lower_mark_eV": -6.1, "upper_mark_eV": -2.9}, "Sb 5s": {"electrons_per_atom": 1.9, "centre_eV": -9.02, "lower_mark_eV": -13.4, "upper_mark_eV": -2.1}, "Sb 5p": {"electrons_per_atom": 2.5, "centre_eV": null, "lower_mark_eV": null, "upper_mark_eV": -2.2}, "Se 4p": {"electrons_per_atom": 4.8, "centre_eV": -3.12, "lower_mark_eV": -5.8, "upper_mark_eV": -1.4}}, "states_at_the_fermi_level_per_eV_per_atom": 0.072, "mean_states_per_eV_per_atom_in_ranges_from_the_fermi_level": {"−1.5 to 0 eV": 0.25, "−0.3 to 0 eV": 0.048, "0 to 0.3 eV": 0.077, "0 to 1.5 eV": 0.25}, "shares_at_the_fermi_level_percent": {"Se 4p": 49, "Au 5d": 25, "Sr 4d": 5, "Sb 5p": 2, "Sb 5s": 1, "the rest": 18}, "states_at_the_fermi_level_per_eV_per_atom_of_its_element": {"Sr 4d": 0.023, "Au 5d": 0.11, "Sb 5s": 0.004, "Sb 5p": 0.007, "Se 4p": 0.07}}, "structure": {"cell": {"a": 8.277, "b": 4.013, "c": 10.424, "beta": 118.37}, "sites": [["Sr", "2e", 0.2745, 0.25, 0.2517], ["Au", "2e", 0.1077, 0.25, 0.4987], ["Sb", "2e", 0.7431, 0.25, 0.1495], ["Se", "2e", 0.0658, 0.25, 0.903], ["Se", "2e", 0.5313, 0.25, 0.8651], ["Se", "2e", 0.6949, 0.25, 0.4983]], "relaxed_in": "r²SCAN+rVV10", "starting_structure": "a calculated one from the Alexandria database"}, "ground_state": {"method": "r²SCAN+rVV10", "program": "our DFT code", "energy_above_hull_meV_per_atom": 64, "magnetic_order": "none"}, "notes_on_the_results": {"notes": ["Part of Sb 5p lies far down, among the s bands, which pull its lower mark down to −11.2 eV, and can pull its centre too, which comes out at −4.77 eV, so neither is given as a value.", "Within 1.5 eV of the Fermi level the density of states, per eV and atom and averaged over about 0.1 eV, is highest (0.83) at the lower end of that range. Within 1.5 eV of the Fermi level it is lowest (0.045) at −0.15 eV.", "The remaining notes are on the crystal's structure and ground state.", "The crystal's relaxation moved far from the starting structure."]}, "run_times": {"this_property": ["Our DFT code, r²SCAN+rVV10 single point with density of states, 2 runs (12 atoms, 180 k-points, 1,008-point k-mesh for the density of states): 54 to 62 s each on 16 vCPUs (AMD EPYC).", "Of these, the runs added for the analysis of the shells (methods run: r²SCAN+rVV10) used 17 vCPU-minutes.", "Of these, the runs added for the analysis of the Fermi level (methods run: r²SCAN+rVV10) used 14 vCPU-minutes.", "A calculation may also rest on runs that weren't added for it."]}}